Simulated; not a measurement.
{"material": "amorphous SiO₂/largely crystalline HfO₂ with an oxide layer of 50% Ba and 50% Li", "family": "dipole layers between amorphous silica and largely crystalline hafnia", "design": {"dopant": "Li", "codopant": "Ba", "share": 50}, "added_cations_1e14_per_cm2": {"Ba": 3.63, "Li": 3.63}, "method": "Learned potentials made this structure. NEP89 quenched the two films, and PET-MAD relaxed them, and then, with every mass set to 25 u, melted the middle of the stack at 5000 K, held it at 3200 K for 4.5 ps, cooled it to 1400 K in 9 ps and then to 100 K, and relaxed it. r²SCAN at 500 eV (PAW, Γ point, dipole correction) then relaxed it for up to 12 steps, towards 0.12 eV/Å. Atoms tagged 0 stayed where the potentials put them, and those tagged 2 moved as one body. The undoped stacks' and crystalline oxides' values were calculated beforehand in the DFT code, with the same PAW files. A threshold shift is the vacuum step of a blank, which is the same stack with a layer of HfO₂, less this stack's.", "check_against_measurements": "This method missed its check: for six elements, differences between mean shifts were 0.32 V off, where 0.25 was allowed and predicting no change gives 0.44. That supports a large change's direction, and not its size. The other quantities are unchecked. No measured shift was compared for Ba. No measured shift was compared for Li.", "limits": "There is no silicon channel, gate metal or fixed charge, and the layer was put at the interface by hand. The potentials have no explicit long-range electrostatics. PET-MAD's energies favour large dipoles more than r²SCAN's do, so it probably exaggerates differences between layers. The slab's free faces can set its gap. The melt's height is fixed by an assumed volume for each oxide, which the added thickness mostly repeats.", "note": "This is one small glass. Its step scatters from glass to glass by 0.6 to 1.2 V, depending on the layer, so only the mean of many is a prediction. A state's shares are as the DFT code divides it among the atoms, and another division would give other shares.", "zero_of_the_shifts": "The blank only adds HfO₂ to HfO₂, which should shift nothing, yet its vacuum step lies 0.26 ± 0.05 V from that of the stack with no layer, for an unknown cause. So the zero of these shifts is unsure by about that much, and those from the blank were mostly more negative than the measured ones.", "threshold_shift_of_all_cells_V": {"mean": -1.158, "standard_error": 0.077, "cells": 126, "mean_from_the_stack_with_no_layer": -0.893}, "r2SCAN": {"vacuum_step_hafnia_less_silica_eV": -1.127, "slab_gap_eV": 3.9, "highest_filled_state_shares": {"Si": 0.05, "O": 0.94, "Hf": 0.0, "Ba": 0.0, "Li": 0.01}, "lowest_empty_state_shares": {"Si": 0.0, "O": 0.41, "Hf": 0.58, "Ba": 0.01, "Li": 0.0}, "threshold_shift_V": -0.417, "largest_force_left_eV_per_angstrom": 0.248, "dopants": {"Ba": {"effective_coordination_number": 5.11, "oxygen_bond_angstrom": 2.724, "share_of_its_oxygens_on_Si": 0.18, "share_of_its_oxygens_on_Hf": 0.82}, "Li": {"effective_coordination_number": 2.98, "oxygen_bond_angstrom": 1.944, "share_of_its_oxygens_on_Si": 0.58, "share_of_its_oxygens_on_Hf": 0.58}}, "Si_O_Si_bridges": 45, "oxygens_on_one_Si": 6, "O_O_bonds": 0}, "structure_from_the_learned_potentials": {"cell_angstrom": [10.5, 10.5, 29.0], "elements": "Si O Si Si Si O O O O Si O O Si O O O O O Si O O Si O O Si Si O Si O Si O O O O Si O O Si O Si O O O Si Si O Si Si Si O Si O O O Si O O O O O O O O Si O O O O O Si O O Hf O Hf O O O O O O Hf O O O Hf Hf O Hf O O Hf Hf Hf O O Hf O Hf O O Hf Hf Hf O Hf O O O Hf O O Hf Hf Hf O O O O O O Hf O O Hf O O O O O O O O O O Hf O O Hf Hf O O O O Ba O O Li Ba Li Ba O Ba O O Li Li O", "tags": "00001001110001000001110011011001110110111000011011000011100110111100100022121212221221212222211121112112212222112212212112211122222111111211111111111111111111", "positions_angstrom": [[8.664, 9.329, 6.446], [10.185, 8.838, 6.385], [7.684, 6.596, 6.299], [7.259, 2.282, 8.725], [7.984, 8.696, 11.794], [2.057, 10.131, 6.367], [5.978, 1.662, 7.931], [2.606, 5.475, 11.533], [4.186, 7.371, 12.139], [2.755, 2.348, 9.322], [9.453, 3.037, 5.452], [3.985, 9.291, 7.842], [4.941, 5.082, 6.472], [10.08, 10.262, 9.736], [10.035, 4.465, 7.701], [1.264, 8.725, 8.431], [8.048, 9.364, 7.966], [1.68, 3.224, 8.498], [7.469, 8.053, 8.766], [3.861, 10.389, 15.746], [3.563, 7.28, 9.634], [4.972, 8.817, 12.009], [6.226, 5.941, 5.956], [8.746, 0.332, 5.836], [5.234, 4.332, 9.378], [3.828, 6.346, 10.92], [8.416, 2.32, 7.61], [9.137, 0.684, 10.657], [4.135, 3.168, 9.539], [5.539, 1.998, 6.386], [4.389, 0.881, 6.115], [0.231, 6.01, 12.561], [0.285, 7.915, 10.752], [7.886, 1.412, 9.926], [3.386, 0.126, 7.157], [2.197, 2.087, 10.809], [0.463, 4.861, 10.157], [2.026, 5.938, 6.32], [8.389, 10.265, 11.788], [4.694, 9.442, 14.769], [6.726, 3.697, 9.339], [6.88, 1.986, 5.463], [7.811, 8.13, 5.698], [4.512, 8.522, 9.144], [0.859, 4.606, 8.615], [10.063, 1.786, 11.403], [1.075, 2.013, 11.987], [1.22, 8.806, 6.809], [1.045, 4.979, 11.649], [5.059, 5.321, 10.668], [9.922, 4.499, 6.072], [8.8, 5.603, 5.677], [1.813, 5.718, 7.921], [5.887, 7.891, 8.625], [0.135, 7.631, 12.335], [1.051, 3.608, 12.515], [6.505, 8.527, 12.414], [4.932, 5.23, 8.076], [3.539, 5.602, 5.854], [2.033, 9.843, 10.79], [1.426, 1.172, 13.28], [0.9, 5.006, 5.556], [4.876, 9.378, 10.499], [0.882, 9.234, 9.931], [7.934, 8.076, 10.3], [9.061, 7.929, 12.732], [4.967, 3.49, 6.162], [1.839, 7.519, 6.067], [1.218, 8.311, 13.307], [8.409, 1.913, 6.039], [7.998, 6.759, 7.914], [3.024, 1.074, 8.4], [6.208, 5.311, 22.022], [7.32, 3.561, 21.731], [7.216, 0.25, 19.343], [10.041, 0.058, 21.534], [3.073, 2.41, 16.292], [7.65, 1.812, 23.545], [6.417, 0.315, 17.574], [4.842, 1.808, 23.497], [10.04, 3.554, 21.53], [3.544, 0.058, 23.12], [3.144, 3.864, 18.901], [2.072, 0.057, 21.728], [7.321, 0.063, 21.732], [2.225, 5.414, 17.783], [0.956, 1.808, 22.011], [8.869, 1.533, 19.457], [0.958, 8.808, 22.013], [2.4, 8.809, 23.543], [2.399, 1.811, 23.537], [8.796, 3.558, 23.118], [0.958, 5.307, 22.012], [9.842, 3.441, 19.18], [0.89, 1.908, 19.828], [4.211, 7.903, 14.966], [6.209, 8.812, 22.02], [5.97, 8.092, 17.247], [10.31, 7.087, 19.35], [6.016, 5.232, 19.904], [4.792, 0.061, 21.537], [6.55, 6.947, 18.88], [2.207, 2.113, 18.067], [8.795, 0.06, 23.12], [7.652, 5.309, 23.548], [4.829, 6.478, 16.307], [10.094, 1.809, 23.49], [4.842, 5.31, 23.496], [2.07, 7.058, 21.73], [6.206, 1.811, 22.021], [8.774, 0.29, 15.588], [8.787, 7.893, 15.823], [3.544, 7.057, 23.122], [3.542, 3.558, 23.12], [10.357, 0.139, 19.269], [10.039, 7.057, 21.53], [4.842, 8.808, 23.493], [3.872, 6.552, 18.185], [2.399, 5.308, 23.542], [5.61, 3.134, 17.595], [6.148, 1.865, 19.963], [8.798, 7.058, 23.121], [7.652, 8.814, 23.547], [0.983, 0.478, 17.653], [5.06, 3.532, 19.414], [0.777, 3.641, 17.673], [4.791, 7.058, 21.537], [10.094, 5.306, 23.487], [4.791, 3.558, 21.538], [2.071, 3.56, 21.725], [10.094, 8.803, 23.489], [8.483, 3.712, 17.858], [0.767, 8.859, 19.872], [6.33, 8.894, 19.864], [3.867, 1.144, 18.527], [7.668, 9.336, 16.403], [0.501, 5.256, 19.795], [7.32, 7.062, 21.737], [4.912, 1.419, 16.678], [6.995, 4.033, 16.228], [2.963, 5.462, 15.971], [8.541, 4.37, 15.094], [6.466, 5.671, 17.323], [8.784, 9.651, 18.408], [3.66, 9.134, 19.182], [8.465, 6.837, 18.935], [4.284, 9.747, 13.154], [7.225, 0.891, 14.568], [3.792, 3.59, 14.143], [2.892, 7.443, 13.655], [0.492, 9.14, 15.685], [0.969, 6.99, 17.731], [10.211, 2.558, 15.33], [6.073, 2.298, 15.24], [6.268, 9.754, 14.928], [8.703, 6.263, 14.89], [2.143, 10.019, 12.588], [5.576, 5.091, 15.073]]}, "structure_after_r2SCAN": {"cell_angstrom": [10.5, 10.5, 29.0], "elements": "Si O Si Si Si O O O O Si O O Si O O O O O Si O O Si O O Si Si O Si O Si O O O O Si O O Si O Si O O O Si Si O Si Si Si O Si O O O Si O O O O O O O O Si O O O O O Si O O Hf O Hf O O O O O O Hf O O O Hf Hf O Hf O O Hf Hf Hf O O Hf O Hf O O Hf Hf Hf O Hf O O O Hf O O Hf Hf Hf O O O O O O Hf O O Hf O O O O O O O O O O Hf O O Hf Hf O O O O Ba O O Li Ba Li Ba O Ba O O Li Li O", "tags": "00001001110001000001110011011001110110111000011011000011100110111100100022121212221221212222211121112112212222112212212112211122222111111211111111111111111111", "positions_angstrom": [[8.664, 9.329, 6.446], [10.185, 8.838, 6.385], [7.684, 6.596, 6.299], [7.259, 2.282, 8.725], [8.015, 8.741, 11.787], [2.057, 10.131, 6.367], [5.978, 1.662, 7.931], [2.658, 5.519, 11.525], [4.236, 7.478, 12.155], [2.756, 2.35, 9.325], [9.453, 3.037, 5.452], [3.985, 9.291, 7.842], [4.941, 5.082, 6.472], [10.186, 10.395, 9.685], [10.035, 4.465, 7.701], [1.264, 8.725, 8.431], [8.048, 9.364, 7.966], [1.68, 3.224, 8.498], [7.469, 8.053, 8.766], [3.871, 11.323, 15.252], [3.555, 7.301, 9.64], [5.01, 8.936, 11.973], [6.226, 5.941, 5.956], [8.746, 0.332, 5.836], [5.228, 4.353, 9.394], [3.869, 6.432, 10.951], [8.416, 2.32, 7.61], [9.184, 0.745, 10.612], [4.127, 3.189, 9.571], [5.539, 1.998, 6.386], [4.389, 0.881, 6.115], [0.323, 6.111, 12.556], [0.263, 8.052, 10.784], [7.867, 1.39, 9.915], [3.386, 0.126, 7.157], [2.172, 2.104, 10.806], [0.485, 4.923, 10.152], [2.026, 5.938, 6.32], [8.544, 10.269, 11.75], [4.681, 10.169, 14.519], [6.717, 3.696, 9.344], [6.88, 1.986, 5.463], [7.811, 8.13, 5.698], [4.512, 8.522, 9.144], [0.859, 4.606, 8.615], [10.022, 1.948, 11.311], [1.02, 2.094, 11.952], [1.22, 8.806, 6.809], [1.087, 5.061, 11.631], [5.08, 5.37, 10.678], [9.922, 4.499, 6.072], [8.8, 5.603, 5.677], [1.813, 5.718, 7.921], [5.887, 7.891, 8.625], [0.154, 7.732, 12.362], [1.057, 3.684, 12.499], [6.537, 8.67, 12.436], [4.932, 5.23, 8.076], [3.539, 5.602, 5.854], [2.159, 9.844, 10.689], [1.268, 1.151, 13.187], [0.9, 5.006, 5.556], [4.952, 9.408, 10.435], [0.927, 9.297, 9.912], [7.928, 8.091, 10.304], [9.052, 7.934, 12.751], [4.967, 3.49, 6.162], [1.839, 7.519, 6.067], [1.181, 8.477, 13.33], [8.409, 1.913, 6.039], [7.998, 6.759, 7.914], [3.024, 1.074, 8.4], [6.048, 6.205, 21.806], [7.16, 4.455, 21.516], [7.058, 1.14, 19.133], [9.881, 0.953, 21.318], [2.969, 3.246, 16.088], [7.49, 2.706, 23.33], [6.319, 1.146, 17.341], [4.681, 2.702, 23.282], [9.88, 4.448, 21.314], [3.384, 0.952, 22.905], [3.04, 4.624, 18.691], [1.912, 0.952, 21.513], [7.161, 0.957, 21.516], [2.136, 6.175, 17.494], [0.796, 2.702, 21.795], [8.724, 2.396, 19.274], [0.798, 9.702, 21.798], [2.239, 9.703, 23.328], [2.239, 2.705, 23.321], [8.636, 4.452, 22.903], [0.798, 6.201, 21.796], [9.774, 4.301, 18.989], [0.756, 2.773, 19.604], [4.111, 8.717, 14.976], [6.049, 9.706, 21.804], [5.964, 8.888, 17.081], [10.296, 7.943, 19.123], [5.94, 6.141, 19.722], [4.632, 0.955, 21.322], [6.574, 7.816, 18.722], [2.106, 2.9, 17.847], [8.635, 0.955, 22.905], [7.492, 6.204, 23.332], [4.833, 7.269, 16.2], [9.933, 2.703, 23.274], [4.682, 6.204, 23.281], [1.91, 7.952, 21.514], [6.045, 2.706, 21.805], [8.686, 1.152, 15.389], [8.784, 8.763, 15.644], [3.384, 7.952, 22.906], [3.382, 4.452, 22.905], [10.196, 1.007, 19.034], [9.879, 7.951, 21.314], [4.682, 9.702, 23.278], [3.812, 7.232, 17.995], [2.239, 6.202, 23.327], [5.435, 3.961, 17.377], [5.964, 2.753, 19.732], [8.638, 7.953, 22.906], [7.492, 9.709, 23.332], [0.752, 1.386, 17.39], [4.964, 4.472, 19.194], [0.7, 4.498, 17.447], [4.631, 7.953, 21.321], [9.934, 6.201, 23.271], [4.631, 4.453, 21.322], [1.911, 4.454, 21.51], [9.934, 9.698, 23.274], [8.419, 4.501, 17.654], [0.659, 9.755, 19.648], [6.206, 9.762, 19.66], [3.669, 1.748, 18.203], [7.639, 10.173, 16.216], [0.418, 6.108, 19.603], [7.16, 7.956, 21.521], [4.799, 2.208, 16.464], [6.943, 4.83, 16.072], [2.876, 6.316, 15.672], [8.455, 5.199, 14.92], [6.45, 6.464, 17.211], [8.625, 10.494, 18.237], [3.518, 9.809, 19.043], [8.471, 7.648, 18.703], [4.329, 10.082, 12.887], [7.139, 1.678, 14.382], [3.922, 4.343, 13.936], [2.688, 7.653, 14.188], [0.444, 10.092, 15.282], [0.992, 7.815, 17.543], [10.108, 3.412, 15.172], [6.032, 3.096, 15.062], [6.259, 10.454, 14.684], [8.601, 7.123, 14.699], [2.237, 10.126, 12.454], [5.547, 5.904, 14.932]]}, "run_times": ["melt and quench of 2 cells with the learned potential PET-MAD, 64 runs (158 atoms): 1,966 to 4,964 s each on 4 vCPUs (AMD EPYC, Intel Xeon).", "r²SCAN relaxation, 126 runs (158 atoms): 101 to 1,729 s each on 16 vCPUs (AMD EPYC, Intel Xeon).", "HSE06 single point, 4 runs (158 atoms): 410 to 620 s each on 16 vCPUs (AMD EPYC)."]}